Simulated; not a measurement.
{"defect": "interstitial H", "place": "3.2 Å inside the electrode from interface 1", "stack": "amorphous HfO₂ between TaN(001) electrodes", "series": ["Interstitial H, in a stack of amorphous HfO₂ between TaN(001) electrodes, by its depth", "Interstitial H inside the electrode, for amorphous HfO₂ between electrodes, by the electrode"], "model": "The clean cell has 301 atoms and an area of 126 Å², with sides of 11.2 and 11.2 Å. It repeats the electrode and the oxide with no vacuum, so it's a shorted capacitor with two interfaces, whose outer planes of metal are 18.6 Å apart. The electrode is 5 atomic planes of stoichiometric rock-salt TaN(001). It has r²SCAN's lattice. The oxide has its exact formula, with no further oxygen for the electrode. So thin a glass lies partly in layers along the electrodes. The learned potential PET-MAD melted the oxide and cooled it over 19 ps to its bulk's density, with springs that kept the electrode whole and the layers from mixing. r²SCAN took the lowest of 3 such stacks, moved oxygen between its faces and its middle to let out a frozen charge, tried 28 local disturbances on it (none of the last round lowered it by over 0.06 eV), and relaxed its atoms and period. It is one model, and a real interface has many structures. A barrier comes from a straight line through the oxide's inner potentials, extended towards the metal, though in a glass they can bend. ", "method": "Plane-wave PAW DFT, with waves that fade out about a cutoff of 510 eV and end at 561, a shifted 2×2×1 k-mesh and 0.2 eV of Gaussian smearing, extrapolated to none. The meta-GGA r²SCAN relaxed all the atoms. The screened hybrid HSE06, the meta-GGA LAK and the GGA PBEsol are single points on its structures. Each functional's last run had a search for lower electronic states, and a free spin unless a note says otherwise. A hybrid gives the oxide the widest gap of these, and is the least suited to the metal. The learned potential PET-MAD tried it in 14 voids of this region, and relaxed 26 more starts around the best. r²SCAN relaxed 5 of the resulting forms. Before r²SCAN's lowest form was chosen, another learned potential relaxed 64 distortions of the best so far, and r²SCAN relaxed 3 of the new forms that it gave. The lattice is the clean stack's. Every formation energy includes r²SCAN's step to a 4×4×1 mesh, which is +0.09 eV. The oxide's band edges are its bulk's in the same functional, lined up by the potential at its inner atoms. A glass's lie in the tails of its bands. The cell is neutral, so any charge on the defect comes from the electrodes, whose Fermi level sets it. Every value is for this cell's 8.0 × 10¹³ defects per cm², with no correction to a lone defect. Inside the oxide that density favours smaller charges, lowers a positive defect's levels and raises a negative one's. No value has vibrations or temperature.", "known_errors": "Against 10 measured barriers for electrons, in stacks with stoichiometric interfaces, HSE06 was 1.34 eV off on average (42% of their size), mostly too low. That failed our check, as it did no better between like cases than predicting no change. Against 8 measured barriers for electrons, in stacks with oxidised interfaces, HSE06 was 0.80 eV off on average (25% of their size), mostly too low. That failed our check, as it did no better between like cases than predicting no change. A defect's shift of the barrier had the measured sign in 9 of 9 cases in HSE06, as a median over sites, though 7 of those medians were under 0.1 eV. No formation energy or size of a shift was checked. Where this model's barriers differ from a real gate's, a defect inside the oxide can take another charge there, and its energy differs by about its charge times that. In r²SCAN, doubling the cell's area (at one k-point) lowered the formation energies of charged defects inside the oxide by 0.07 to 0.21 eV in HfO₂ (four cases, averaging 3.5% of their mean size) and by 0.4 to 0.5 eV in SiO₂ (three, 23%). It moved two in amorphous Al₂O₃ by −0.1 and +0.7 eV, the second of which had rebuilt the small cell's glass, and two at an interface by up to 0.06 eV. A harder search, from other random starts, agreed within 0.02 eV in 22 of 23 sampled cases, and lowered one O vacancy in a glass by 1.4 eV (23%). Both used only PET-MAD. Further starts from another learned potential lowered 5 of 50 cases by over 0.1 eV, by a median of 0.4 eV (19%) and up to 4.8, and the method says whether this case had those. No search annealed, so a lower form can still be missed, above all in a glass.", "notes": ["In r²SCAN the bonding also changed over 5 Å from the defect (Ta21–O204 and O204–Hf249), which is particular to this model, and the bands' shifts include that dipole."], "conventions": "A formation energy exchanges atoms with H₂ molecules. Edges and peaks count from the Fermi level, and the near atoms' places from the defect, with z rising through the oxide from interface 1 to 2. The barrier runs from the Fermi level to the oxide's conduction edge. The bands' shift fades towards a far electrode because the two are shorted. The barrier's shift follows that of the bands back to the nearer interface, and a positive one raises the electrode's effective work function.", "formation_energy_eV": {"HSE06": 1.45, "LAK": 1.57, "r²SCAN": 1.47, "PBEsol": 1.35}, "shift_of_that_barrier_eV": {"HSE06": -0.03, "LAK": -0.02, "r²SCAN": -0.02, "PBEsol": -0.02}, "agreement_of_the_functionals": {"formation_energy": "the same sign in all, with a spread of 0.22 eV, or 15% of its mean size", "shift_of_the_barrier": "within 0.02 eV of zero in some, with a spread of 0.01 eV"}, "relaxed_structure": {"r²SCAN": {"bonds_angstrom": {"H302": {"Ta72": 1.84, "Ta95": 1.86, "Ta73": 1.87, "Ta101": 1.88}}, "new_bonds_between_host_atoms_angstrom": {"N17–Ta49": 2.37, "Ta21–O204": 2.37}, "broken_bonds_angstrom": {"O204–Hf249": 2.9}, "largest_move_of_a_host_atom_angstrom": {"within 5 Å": 0.43, "beyond": 0.41}, "near_atoms_angstrom": {"H302": [0.0, 0.0, 0.0], "Ta72": [1.14, -0.87, -1.14], "Ta95": [0.77, 1.39, 0.97], "Ta73": [-1.27, 0.85, -1.08], "Ta101": [-0.95, -1.27, 1.0], "N90": [1.28, -1.32, 1.06], "N91": [-1.57, 1.07, 1.01], "N61": [0.8, 1.44, -1.48], "N69": [-0.89, -1.15, -1.77], "Ta94": [3.09, -0.26, 0.91], "Ta124": [1.07, -0.62, 3.07], "Ta125": [-1.19, 0.88, 3.08], "Ta76": [-0.57, -3.19, -1.09], "Ta77": [-2.86, -1.6, -1.13], "N83": [2.87, 1.91, 0.79], "N60": [3.32, -0.49, -1.24], "N121": [-1.01, -1.35, 3.15]}}}, "other_minima_without_the_electronic_search": {"r²SCAN": [{"eV_higher": 0.09, "bonded_to": "four Ta"}, {"eV_higher": 0.18, "bonded_to": "three Ta"}, {"eV_higher": 0.39, "bonded_to": "four Ta"}, {"eV_higher": 0.57, "bonded_to": "four Ta"}, {"eV_higher": 0.83, "bonded_to": "four Ta"}]}, "electrons": {"HSE06": {"oxide_edges_nearest_the_defect_in_the_clean_stack_eV": {"valence": -4.27}, "bader_charges": {"H302": -0.56, "Ta72": 2.0, "Ta95": 1.65, "Ta73": 2.09, "Ta101": 1.67}, "their_changes_from_the_clean_stack": {"Ta72": 0.1, "Ta95": 0.02, "Ta73": 0.04, "Ta101": -0.12}, "spin_on_the_near_atoms_muB": 0.0, "shift_of_the_oxide's_bands_eV_by_distance_from_that_interface": {"4 Å": -0.06, "7 Å": -0.06, "9 Å": -0.05, "12 Å": -0.11, "15 Å": -0.09}}, "LAK": {"oxide_edges_nearest_the_defect_in_the_clean_stack_eV": {"valence": -3.64}, "bader_charges": {"H302": -0.61, "Ta72": 2.07, "Ta95": 1.73, "Ta73": 2.15, "Ta101": 1.75}, "their_changes_from_the_clean_stack": {"Ta72": 0.1, "Ta95": 0.03, "Ta73": 0.04, "Ta101": -0.1}, "spin_on_the_near_atoms_muB": 0.0, "shift_of_the_oxide's_bands_eV_by_distance_from_that_interface": {"4 Å": -0.05, "7 Å": -0.05, "9 Å": -0.05, "12 Å": -0.09, "15 Å": -0.08}}, "r²SCAN": {"oxide_edges_nearest_the_defect_in_the_clean_stack_eV": {"valence": -3.52}, "bader_charges": {"H302": -0.56, "Ta72": 1.98, "Ta95": 1.64, "Ta73": 2.06, "Ta101": 1.65}, "their_changes_from_the_clean_stack": {"Ta72": 0.1, "Ta95": 0.02, "Ta73": 0.04, "Ta101": -0.11}, "spin_on_the_near_atoms_muB": 0.0, "shift_of_the_oxide's_bands_eV_by_distance_from_that_interface": {"4 Å": -0.05, "7 Å": -0.04, "9 Å": -0.04, "12 Å": -0.09, "15 Å": -0.07}}, "PBEsol": {"oxide_edges_nearest_the_defect_in_the_clean_stack_eV": {"valence": -3.16}, "bader_charges": {"H302": -0.51, "Ta72": 1.86, "Ta95": 1.55, "Ta73": 1.94, "Ta101": 1.55}, "their_changes_from_the_clean_stack": {"Ta72": 0.09, "Ta95": 0.0, "Ta73": 0.04, "Ta101": -0.13}, "spin_on_the_near_atoms_muB": 0.0, "shift_of_the_oxide's_bands_eV_by_distance_from_that_interface": {"4 Å": -0.05, "7 Å": -0.04, "9 Å": -0.03, "12 Å": -0.07, "15 Å": -0.06}}}, "run_times": ["survey of an interstitial's places with the learned potential PET-MAD (302 atoms): 133 s on 16 vCPUs (AMD EPYC).", "search of the defect's forms with the learned potential PET-MAD (302 atoms): 332 s on 16 vCPUs (AMD EPYC).", "relaxation with r²SCAN, 10 runs (301 to 302 atoms): 140 to 1,489 s each on 32 vCPUs (AMD EPYC, AMD EPYC 9755, Intel Xeon).", "single point with r²SCAN, 4 runs (301 to 302 atoms): 437 to 3,902 s each on 32 vCPUs (AMD EPYC, AMD EPYC 9755).", "relaxations with a learned potential, and not DFT (302 atoms): 13 s on one shared H100.", "single point with HSE06 (301 atoms): 314 s on one H200.", "single point with HSE06 (302 atoms): 451 s on one H100.", "single point with LAK, 2 runs (301 to 302 atoms): 1,322 to 7,506 s each on 32 vCPUs (AMD EPYC, AMD EPYC 9755).", "single point with PBEsol, 2 runs (301 to 302 atoms): 747 to 1,322 s each on 32 vCPUs (AMD EPYC, Intel Xeon)."]}